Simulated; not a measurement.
{"formula": "K2MnTe2", "space_group": "Ibam", "property": "orbital make-up of the electronic states", "method": {"name": "r²SCAN+rVV10, with Löwdin's projections of the states", "program": "our DFT code", "known_error": "In our tests on 61 crystals, our DFT code and VASP agreed within 0.05 eV on a centre and 1 point on a share nine times in ten, but another choice of orbitals often changes a share by 10 to 60% of itself, and typically moves a centre by 0.1 eV, or by 0.3 for an early metal's d and 0.7 for a metal's p."}, "notes": ["Our DFT code projects the states on free atoms' orbitals, made orthogonal by Löwdin's method, and our own script averages over energy, so counts and shares are approximate.", "A shell's centre is the mean energy of the middle 80% of its filled states, over all its element's atoms, and its marks are the means around their 10% and 90% points. Its count includes its share of the bonds, so a formally empty shell has one too.", "Energies are from the valence-band top, and states are counted down to −12 eV, or −17 for K 3p, Te 5s and Te 5p. A shell may have gaps between its marks, so its centre is a mean and needn't be a level. Weight in a distant band can pull a mark far out, and the centre too.", "The shares of the highest filled and the lowest empty state are means over any states that are degenerate with them. Those within 0.3 eV can differ, since a flatter band nearby can outweigh that state.", "The rest of the states lies in shells that aren't named, such as most elements' outer s, or in no orbital, as between the atoms. Most metals' empty p shells aren't projected on, so their neighbours' counts and shares take in part of that weight.", "These states are calculated without spin–orbit coupling, which would split Te 5p.", "The remaining notes are on the crystal's structure and ground state.", "Without a U, the gap in r²SCAN+rVV10 of a compound with moments on an open d shell can be several times too narrow.", "With spin–orbit coupling a gap in r²SCAN+rVV10 is usually too narrow, so it needn't be nearer the real one than the gap without.", "r²SCAN+rVV10 can choose the wrong magnetic order, or give one to a crystal that really has none."], "structure": {"cell": {"a": 7.399, "b": 14.101, "c": 6.797}, "sites": [["K", "8j", 0.1757, 0.357, 0], ["Mn", "4a", 0, 0, 0.25], ["Te", "8j", 0.201, 0.1089, 0]], "relaxed_in": "r²SCAN+rVV10", "starting_structure": "a measured one from the Crystallography Open Database"}, "values": {"filled_shells": {"K 3p": {"electrons_per_atom": 6.0, "centre_eV": -13.75, "lower_mark_eV": -13.8, "upper_mark_eV": -13.7}, "Mn 3d": {"electrons_per_atom": 5.4, "centre_eV": -2.54, "lower_mark_eV": -3.2, "upper_mark_eV": -0.6}, "Te 5s": {"electrons_per_atom": 1.8, "centre_eV": -9.93, "lower_mark_eV": -10.3, "upper_mark_eV": -9.1}, "Te 5p": {"electrons_per_atom": 5.2, "centre_eV": -1.39, "lower_mark_eV": -3.1, "upper_mark_eV": -0.2}}, "shares_within_0.3_eV_of_the_valence_band_top_percent": {"Te 5p": 78, "Mn 3d": 17, "the rest": 4}, "shares_within_0.3_eV_of_the_conduction_band_bottom_percent": {"Mn 3d": 75, "Te 5p": 8, "Te 5s": 1, "the rest": 17}, "shares_of_the_highest_filled_state_percent": {"Te 5p": 83, "Mn 3d": 14, "the rest": 3}, "shares_of_the_lowest_empty_state_percent": {"Mn 3d": 71, "Te 5p": 3, "Te 5s": 1, "the rest": 25}}, "ground_state": {"method": "r²SCAN+rVV10", "program": "our DFT code", "energy_above_hull_meV_per_atom": 0, "magnetic_order": "antiferromagnetic"}, "notes_on_the_results": {"notes": ["The highest energy at which K 3p holds most of the states is −13.70 eV, and the next band begins 3.20 eV above that."]}, "run_times": {"this_property": ["Our DFT code, r²SCAN+rVV10 single point with density of states (10 atoms, 4×4×4 k-mesh, 9×9×9 k-mesh for the density of states, spin-polarised): 1.7 min on 16 vCPUs (AMD EPYC)."]}}